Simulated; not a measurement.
{"formula": "Na2CuH3", "space_group": "Cmce", "property": "point defect", "of": {"defect": "Sr on Na's site", "site": ["Na", "8f", 0, 0.0472, 0.1527]}, "method": {"name": "r²SCAN supercell at one k-point, searched from several starting structures in PBEsol, corrected for its size, and set against HSE06's band edges", "program": "VASP 6.6.1, with our DFT code for the band edges and the permittivity, and pydefect 0.10.1 for the correction"}, "notes": ["Charges from +1 to −1 were calculated, in a supercell of 96 atoms whose images lie 10.1 Å apart. There, at one mean-value k-point, away from Γ, VASP relaxed twelve defect structures with PBEsol, and then, with r²SCAN, the best at each charge that the defect held. A relaxation stops, often at its first step in the second functional, once it is predicted to gain under 4 meV more in the first or 8 meV in the second, and that gain is counted. One that runs out of steps may have up to 50 meV left. The size correction (after Kumagai and Oba) uses a static permittivity of 9.9 to 12.4 by axis. Of two sites it is on the one that is lowest at a charge of +1, by 0.13 eV in PBEsol. Its other charges were started only there, and on another site its levels may differ.", "The remaining notes are on the crystal's structure and ground state.", "The gap in r²SCAN is typically 20 to 30% too narrow, by our tests."], "caution": "Some of these results are doubtful; see the notes after them.", "values": {"host_band_gap_eV": 3.65, "stable_charges": [1, 0], "further_charges_may_be_stable": true, "transition_levels": [{"charges": "+1/0", "above_valence_band_eV": null, "below_conduction_band_eV": null}], "formation_energy_with_fermi_level_at_valence_band_top_eV": {"+1": -0.87, "0": null, "-1": 5.69}, "formation_energy_with_fermi_level_in_mid_gap_eV": 0.95, "growth_for_these_energies": {"chemical_potentials_from_elements_at_0_K_eV": {"Sr": -1.81, "Na": -0.38}, "in_equilibrium_with": ["elemental Cu", "solid NaH from the Materials Project", "solid Na₂SrCuH₅ from our own calculations"]}, "unpaired_electrons": {"+1": 0, "0": 1}}, "structure": {"cell": {"a": 5.058, "b": 9.865, "c": 11.423}, "sites": [["Na", "8f", 0, 0.0472, 0.1527], ["Na", "8f", 0, 0.1508, 0.5708], ["Cu", "8f", 0, 0.2462, 0.3298], ["H", "8e", 0.25, 0.303, 0.25], ["H", "8f", 0, 0.0868, 0.366], ["H", "8f", 0, 0.1553, 0.9456]], "relaxed_in": "r²SCAN", "starting_structure": "a guess, made by putting other elements into another crystal's structure, and relaxing or resizing it with learned potentials"}, "ground_state": {"method": "r²SCAN", "program": "our DFT code", "energy_above_hull_meV_per_atom": 0, "magnetic_order": "none"}, "notes_on_the_results": {"notes": ["Aligned by the mean electrostatic potential, HSE06's valence-band top lies 0.68 eV below r²SCAN's, and its conduction-band bottom 0.06 eV above r²SCAN's, whose gap is 2.90 eV with the supercell's settings. Unless it is said below, a deep level stays put while those edges move, so its depth changes by that edge's shift.", "It isn't known whether the defect can turn negative.", "At a charge of +1, it has 9 H at 2.42 to 2.78 Å and 1 Cu at 2.94 Å, where Na had 6 H at 2.29 to 2.94 Å and 1 Cu at 2.82 Å. At a charge of 0 the defect has the localised electron. 28% of its orbital is on one Sr, with 24% in all on two Cu nearby. The Sr's 9 bonds to H, of 2.42 to 2.78 Å, change by between −0.07 and +0.87 Å. Of the atoms that hold it, two Cu close from 3.25 to 2.74 Å.", "At a charge of −1 it or the atoms near it can rearrange, but the best such structure that was found misses being stable by 0.19 eV where it comes nearest: it has 8 H at 2.43 to 2.74 Å and 1 Cu at 2.92 Å, where Na had 5 H at 2.29 to 2.60 Å and 1 Cu at 2.98 Å, and one H atom has moved 0.8 Å away from the defect's site.", "By these energies the crystal can't form from H₂ at 1000 K and 1 bar (−0.71 eV for H), so the growth that needs the least of that gas is taken, whether or not it is the best.", "The following capture's numbers are only for information, and aren't settled, since the energy of one of its two charges isn't. At a charge of 0 the defect can capture a hole from the valence-band top, which frees 2.72 eV. The atoms then move, by 4.1 amu^½ Å in mass-weighted distance, and give 0.54 eV to phonons, so the emission peaks at 2.18 eV. Of that relaxation, 0.25 eV is the correction for the cell's size, mostly for the ions' polarisation beyond it. The motion and its forces are only those within the cell. By the forces that set off that motion, the phonons' mean energy is 79 meV, and so the Huang–Rhys factor is 6.8. That makes the band 0.49 eV wide at half its height in the cold, and 0.51 eV at 300 K. The two states' parabolas cross 2.2 eV up, which is the classical barrier to capture without light. Any error in HSE06's gap passes into these energies.", "At a charge of 0 the electron is loosely trapped. In our tests such ones came out up to 1.1 eV deeper than in HSE06, so that charge's energy and levels aren't settled.", "These numbers aren't settled, and are only for information. With the Fermi level at the valence-band top, the formation energy came out at 1.85 eV at a charge of 0. A localised carrier's energy is from an orbital of the distorted cell without it, and moves with its band edge from r²SCAN to HSE06. Counted from the valence-band top, the runs put the level (+1/0) at 2.72 eV.", "With the Fermi level less than 0.87 eV above the valence-band top its energy is below zero, so it would form until it had pushed the Fermi level back.", "Only the nearest neighbours are listed, so longer bonds may be left out. HSE06 often makes so wide a gap too narrow, by a few tenths of an eV or, in the widest, by over 2 eV, so levels may lie further from one edge or both than is given, and one just inside the true gap may be missed. The edges' error also passes into the formation energies of charged states, and of those with a shallow or localised carrier.", "The remaining notes are on the crystal's structure and ground state.", "Learned potentials relaxed some other structures of this formula and put them higher, and DFT didn't calculate them, so one may still be lower."], "on_the_method": {"known_error": "Twenty donors' levels were 0.15 eV from measured ones on average, but the seven deeper than 0.1 eV were 0.4 off and the worst 1.4; formation energies were 0.5 eV off for Schottky and Frenkel pairs, nearly all in halides, and a like calculation of neutral oxygen vacancies was 0.8 eV off."}}, "run_times": {"this_property": ["Our DFT code, r²SCAN single point (24 atoms, 30 k-points): 9 s on 4 vCPUs (Intel Xeon).", "Our DFT code, HSE06 single point with band energies (24 atoms, 30 k-points, bands at 2 k-points): 54 s on 16 vCPUs (AMD EPYC).", "Our DFT code, r²SCAN single point with band energies (24 atoms, 108 k-points, bands at 4 k-points): 18 s on 4 vCPUs (Intel Xeon).", "Our DFT code, r²SCAN DFPT Γ-point phonons, permittivity and Born charges with their ground state (24 atoms, 81 k-points, further k-points of its own for the field's response): 84 s on 16 vCPUs (Intel Xeon).", "pydefect, finite-size charge corrections, 19 runs: 2 to 6 s each on 4 vCPUs (AMD EPYC), summing to 48 s.", "Its runs, timed or not, include those on the perfect crystal, and any on an element, but not those behind its hull of competing phases."]}}